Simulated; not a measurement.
{"formula": "AgCdF4", "space_group": "I4/mcm", "property": "effective masses", "method": {"name": "r²SCAN without spin–orbit coupling or phonons, as the bare bands' conductivity masses, averaged over each edge's carriers at 300 K", "program": "The DFT code and BoltzTraP2 26.3.1"}, "notes": ["A carrier's mass is the harmonic mean over directions.", "The distance to the next band is the least at one k-point, among the states within 0.1 eV of the edge.", "Spin–orbit coupling splits a degenerate valence top, and can make the holes' density-of-states mass lighter.", "The moments are held in their order, which a real crystal may have lost at 300 K. Another order, even of nearly the same energy, can halve or double a heavy mass.", "Values are capped at 50 mₑ. A heavier mass is only rough, and the interpolation's noise can make it far too light.", "The remaining notes are on the crystal's structure and ground state.", "r²SCAN can choose the wrong magnetic order, or give one to a crystal that really has none."], "caution": "Some of these results are doubtful; see the notes after them.", "structure": {"cell": {"a": 5.433, "c": 10.856}, "sites": [["Ag", "4d", 0, 0.5, 0], ["Cd", "4a", 0, 0, 0.25], ["F", "16l", 0.1983, 0.6983, 0.1335]], "relaxed_in": "r²SCAN", "starting_structure": "a calculated one, made by putting other elements into a structure from the Materials Project or the Crystallography Open Database and relaxing it with the learned potential PET-OMat"}, "values": {"electron_mass_mₑ": 28, "electron_masses_by_direction_mₑ": {"in the ab plane": 25, "along c": 35}, "electron_density_of_states_mass_mₑ": 28, "effective_density_of_conduction_states_at_300_K_per_cm3": 3.8e+21, "distance_to_the_next_conduction_band_of_its_spin_eV": 0.0, "hole_mass_mₑ": "over 50", "hole_masses_by_direction_mₑ": {"in the ab plane": "over 50", "along c": "over 50"}, "hole_density_of_states_mass_mₑ": 34, "effective_density_of_valence_states_at_300_K_per_cm3": 4.9e+21, "distance_to_the_next_valence_band_of_its_spin_eV": 0.0}, "ground_state": {"method": "r²SCAN", "program": "dft", "energy_above_hull_meV_per_atom": 0, "magnetic_order": "antiferromagnetic"}, "notes_on_the_results": {"notes": ["Holes: 66 mₑ in the ab plane and 51 along c, with a harmonic mean of 60. Their density-of-states mass, with all bands and valleys, is 33.7 mₑ. Two bands of one spin meet at the edge, to within 5 meV.", "The gap of these bands, 1.36 eV, is well under HSE06's, 3.12, so their edges may be other states than the real ones, or have other shapes.", "The magnetic cell is twice as large as the crystal's primitive cell. That folds the bands, so the next band can be the same one, brought from another wavevector.", "The remaining notes are on the crystal's structure and ground state.", "Without a U, the gap in r²SCAN of a compound with moments on an open d shell can be several times too narrow."], "on_the_method": {"known_error": "We have no test on magnets or on bands as narrow as its electrons' and holes', whose masses depend strongly on the functional, and whose real carriers often hop as small polarons."}}, "run_times": {"this_property": ["r²SCAN single point with band energies, 5 runs (24 atoms, 128 k-points, spin-polarised): from 7 s (bands at 1 k-point) to 2.5 min (bands at 320 k-points) on 16 vCPUs, summing to 5.4 min.", "BoltzTraP2, band interpolation and Boltzmann transport (24 atoms, 12 bands, 103 irreducible k-points): 5 s on 4 vCPUs (Intel Xeon).", "Together these used 87 vCPU-minutes."]}}